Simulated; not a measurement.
{"formula": "Y6GaAs2", "space_group": "P-62m", "property": "magnetic moments under pressure", "method": {"name": "r²SCAN+rVV10, from cells of slightly less and more volume with the shape and atoms relaxed, at 0 K", "program": "dft", "known_error": "In our tests of r²SCAN on three strongly magnetic metals, the net moment's fall with pressure was within 12% of the measured one in two of them, but three times too small in YFe₂, and in 29 crystals whose d ln m/d ln V was 1 or more, another meta-GGA found no magnetic order in half, and typically differed by a factor of two in the rest."}, "notes": ["The remaining notes are on the crystal's structure and ground state.", "r²SCAN+rVV10 can give a metal moments that are too large, or that the real one lacks, and can choose the wrong order."], "values": {"log_moment_slope_with_log_volume": 0.39, "hydrostatic_bulk_modulus_GPa": 68.3}, "structure": {"cell": {"a": 7.849, "c": 4.273}, "sites": [["Y", "3f", 0.4129, 0, 0], ["Y", "3g", 0.7481, 0, 0.5], ["Ga", "1a", 0, 0, 0], ["As", "2d", "1/3", "2/3", 0.5]], "relaxed_in": "r²SCAN+rVV10", "starting_structure": "a calculated one from the Alexandria database"}, "ground_state": {"method": "r²SCAN+rVV10", "program": "dft", "energy_above_hull_meV_per_atom": 69, "magnetic_order": "ferromagnetic"}, "notes_on_the_results": {"notes": ["With 2% less and more volume (steps of 0.02 in ln V), and the shape and atoms relaxed, in the same magnetic order, the pressure changes by +1.42 and −1.31 GPa, which is a bulk modulus of 68.3 GPa. Each 1% of volume changes a by 0.28% and c by 0.44%.", "The integral of the spin density's size, which is 0.72 μB per atom, changes by −0.87% when squeezed and by +0.71% when stretched, so d ln m/d ln V is 0.39. The net moment changes by −0.044 and +0.034 μB per formula unit."]}, "run_times": {"this_property": ["r²SCAN+rVV10 relaxation in a fixed cell, 7 runs (9 atoms, 588 k-points, spin-polarised): from 19 s (1 step) to 41 s (3 steps) on 16 vCPUs (Intel Xeon), summing to 3.5 min."]}}